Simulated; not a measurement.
{"formula": "NaTmS2", "space_group": "R-3m", "property": "surface energy and band edges", "of": {"face": "(0 0 0 1)", "termination": "half a plane of Na, with S at 1.81 Å beneath it as cut"}, "method": {"name": "r²SCAN on a slab, with HSE06 for the band edges that are marked so", "program": "our DFT code", "known_error": "In our tests on ten faces, ionisation energies were on average 0.4 eV off in HSE06 and 0.8 in r²SCAN, and up to 1.1 and 1.7 too low (MgO), and seven faces' affinities 0.3 and 0.4 eV off on average, and up to 0.9 and 1.2; the surface energy is untested."}, "notes": ["The cut leaves half of one plane on each side, and a face that ends in a whole plane can have very different values.", "The cut breaks 22.6 Na–S (2.90 Å) bonds per nm², for the two new faces together.", "The band edges leave out the 4f levels of Tm, which may really lie in the gap and set the ionisation energy or the affinity.", "The slab is bare and stoichiometric. A learned potential (PET-OMat) chose its cut and starting positions, from which r²SCAN relaxed it, with its middle held. A reconstruction may have been missed.", "The remaining notes are on the crystal's structure and ground state.", "Tm is calculated as trivalent, with its 4f electrons held in the core, so their moment and levels are left out. Its PAW file is pslibrary's, regenerated with an added f projector that was set by agreement with VASP.", "Tm's empty 4f level may really lie below the conduction band, and narrow the gap.", "The gap in r²SCAN is usually too narrow, unless a real 4f level lies inside it."], "caution": "The crystal's structure or ground state is in some doubt; see the notes after the results.", "structure": {"cell": {"a": 3.912, "c": 19.817}, "sites": [["Na", "3a", 0, 0, 0], ["Tm", "3b", 0, 0, 0.5], ["S", "6c", 0, 0, 0.2418]], "relaxed_in": "r²SCAN", "starting_structure": "a measured one from the Crystallography Open Database", "slab": {"atoms": 24, "thickness_A": 19.8, "surface_cell": {"a": 3.91, "b": 6.78, "gamma": 90.0}}}, "values": {"surface_energy_J_per_m2": 0.6, "ionisation_energy_eV": 3.26, "electron_affinity_eV": 0.52, "ionisation_energy_hse06_eV": 3.63, "electron_affinity_hse06_eV": 0.36, "tensile_surface_stress_averaged_over_directions_N_per_m": -0.5, "outer_atoms_move_out_from_slab_middle_A": {"Na": -0.42}}, "ground_state": {"method": "r²SCAN", "program": "our DFT code", "energy_above_hull_meV_per_atom": 0, "magnetic_order_without_4f_moments": "none"}, "notes_on_the_results": {"notes": ["The remaining notes are on the crystal's structure and ground state.", "Learned potentials relaxed some other structures of this formula and put them higher, and DFT didn't calculate them, so one may still be lower."]}, "run_times": {"this_property": ["The learned potential PET-OMat, first guess at the structure, which DFT may not use (4 atoms): 15 s on 4 vCPUs (AMD EPYC).", "The learned potential PET-OMat, screening and relaxations of candidate slabs, 3 runs (at most 128 atoms): from 31 s (1 face) to 2.8 min (13 faces) on 16 vCPUs, summing to 3.8 min.", "Our DFT code, r²SCAN relaxation in a fixed cell, 6 runs (cell with vacuum): from 7 s (24 atoms, 15 k-points, 2 steps) to 62 s (40 atoms, 9 k-points, 4 steps) on 16 vCPUs, summing to 2.5 min.", "Our DFT code, r²SCAN single point, 8 runs: from 7 s (4 atoms, 162 k-points) to 26 s (24 atoms, 18 k-points, cell with vacuum) on 4 vCPUs (Intel Xeon), summing to 2.1 min.", "Our DFT code, r²SCAN single point, 4 runs (cell with vacuum): from 9 s (32 atoms, 18 k-points) to 39 s (56 atoms, 9 k-points) on 16 vCPUs, summing to 96 s.", "Our DFT code, r²SCAN single point with band energies, 3 runs (cell with vacuum): from 22 s (24 atoms, 18 k-points, bands at 26 k-points) to 41 s (32 atoms, 18 k-points, bands at 26 k-points) on 16 vCPUs, summing to 97 s.", "Our DFT code, r²SCAN single point with band energies (4 atoms, 108 k-points, bands at 1 k-point): 4 s on 4 vCPUs (Intel Xeon).", "Our DFT code, HSE06 single point with band energies (4 atoms, 108 k-points, bands at 1 k-point): 34 s on 16 vCPUs (AMD EPYC).", "Our DFT code, HSE06 single point, 3 runs (cell with vacuum): from 3.4 min (16 atoms, 8 k-points) to 15 min (40 atoms, 4 k-points) on 16 vCPUs (Intel Xeon), summing to 25 min.", "Together these used 9.4 vCPU-hours.", "These runs were for 3 cuts of its faces together."]}}